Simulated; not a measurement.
{"formula": "CdGa4Sb4Se", "space_group": "R3m", "property": "point defect", "of": {"defect": "Sb on Se's site"}, "method": {"name": "r²SCAN+rVV10 supercell at one k-point, searched from several starting structures in PBEsol, corrected for its size, and set against HSE06's band edges", "program": "VASP 6.6.1, with our DFT code for the band edges and the permittivity, and pydefect 0.10.1 for the correction"}, "notes": ["Only the nearest neighbours are listed, so longer bonds may be left out.", "The remaining notes are on the crystal's structure and ground state.", "The ground state's two gaps alone don't show whether spin–orbit coupling has inverted the bands.", "With spin–orbit coupling a gap in r²SCAN+rVV10 is usually too narrow, unless the bands are inverted, so it needn't be nearer the real one than the gap without."], "caution": "Some of these results are doubtful; see the notes after them.", "values": {"host_band_gap_eV": 0.8, "stable_charges": [0, -1], "transition_levels": [{"charges": "0/-1", "above_valence_band_eV": 0.03, "below_conduction_band_eV": 0.77, "kind": "shallow acceptor"}], "formation_energy_with_fermi_level_at_valence_band_top_eV": {"0": 0.66, "-1": 0.68}, "formation_energy_with_fermi_level_in_mid_gap_eV": 0.28, "growth_for_these_energies": {"favours_the_defect": "most", "chemical_potentials_from_elements_at_0_K_eV": {"Sb": 0.0, "Se": -1.29}, "in_equilibrium_with": ["the phases into which the crystal would decompose, in its place", "solid CdSe from the Materials Project", "solid CdSb from the Materials Project"]}, "opposite_growth": {"chemical_potentials_from_elements_at_0_K_eV": {"Sb": -0.04, "Se": -0.97}, "in_equilibrium_with": ["the phases into which the crystal would decompose, in its place", "solid GaSb from the Materials Project", "solid GaSe from the Materials Project"], "adds_to_formation_energy_eV": 0.35}}, "structure": {"cell": {"a": 4.312, "c": 53.007}, "sites": [["Cd", "3a", 0, 0, 0], ["Ga", "3a", 0, 0, 0.1981], ["Ga", "3a", 0, 0, 0.3986], ["Ga", "3a", 0, 0, 0.5979], ["Ga", "3a", 0, 0, 0.7982], ["Sb", "3a", 0, 0, 0.1481], ["Sb", "3a", 0, 0, 0.5479], ["Sb", "3a", 0, 0, 0.7481], ["Sb", "3a", 0, 0, 0.9478], ["Se", "3a", 0, 0, 0.3526]], "relaxed_in": "r²SCAN+rVV10", "starting_structure": "a calculated one, made by putting other elements into a structure from the Materials Project or the Crystallography Open Database and relaxing it with the learned potential PET-OMat"}, "ground_state": {"method": "r²SCAN+rVV10", "program": "our DFT code", "energy_above_hull_meV_per_atom": 7, "magnetic_order": "none"}, "notes_on_the_results": {"notes": ["Charges from +1 to −1 were calculated, in a supercell of 70 atoms whose images lie 11.4 Å apart. There, at one mean-value k-point, away from Γ, VASP relaxed eight defect structures with PBEsol, and then, with r²SCAN+rVV10, the best at each charge that the defect held. A relaxation stops, often at its first step in the second functional, once it is predicted to gain under 4 meV more in the first or 8 meV in the second, and that gain is counted. One that runs out of steps may have up to 50 meV left. The size correction (after Kumagai and Oba) uses a static permittivity of 13.3, from our DFT code's perturbation theory with r²SCAN. That functional gives this crystal a direct gap of only 0.47 eV, so the permittivity is a rough one, from a coarse k-mesh that avoids the points of high symmetry.", "Aligned by the mean electrostatic potential, HSE06's valence-band top lies 0.13 eV below r²SCAN+rVV10's, and its conduction-band bottom 0.22 eV above r²SCAN+rVV10's, whose gap is 0.44 eV with the supercell's settings. These values leave out spin–orbit coupling, which narrows the ground state's gap by 0.21 eV. Unless it is said below, a deep level stays put while those edges move, so its depth changes by that edge's shift.", "The level (0/−1) is shallow: no deeper state of its hole was found by a search that began in PBEsol, and a hydrogen-like model with a calculated band mass of 0.35 free-electron masses binds it by roughly 0.026 eV.", "At a charge of −1, it has 1 Ga at 2.54 Å and 3 Cd at 2.72 Å, where Se had 1 Ga at 2.44 Å and 3 Cd at 2.69 Å.", "These energies put the crystal 7 meV per atom above its competing phases of other formulas, which is within the functional's error, so it is taken as level with them, which narrows the chemical potentials' range or fixes them.", "With the Fermi level less than 0.11 eV below the conduction-band bottom its energy is below zero, so it would form until it had pushed the Fermi level back.", "The remaining notes are on the crystal's structure and ground state.", "In r²SCAN+rVV10, a gap as narrow as this crystal's is often half the real one, or less."], "on_the_method": {"known_error": "This sort of defect wasn't checked systematically, but donors' levels deeper than 0.1 eV were 0.4 eV from measured ones on average, and anion vacancies' 0.6 eV; formation energies were 0.5 eV off for Schottky and Frenkel pairs, nearly all in halides, and a like calculation of neutral oxygen vacancies was 0.8 eV off."}}, "run_times": {"this_property": ["Our DFT code, r²SCAN single point, 2 runs (10 atoms): 5 s (49 k-points) and 10 s (169 k-points) on 4 vCPUs (AMD EPYC 9R45).", "Our DFT code, r²SCAN single point with band energies, 2 runs (10 atoms, 100 k-points): 11 s (bands at 20 k-points) and 19 s (bands at 55 k-points) on 4 vCPUs.", "Our DFT code, HSE06 single point with band energies (10 atoms, 64 k-points, bands at 3 k-points): 2.7 min on 16 vCPUs (AMD EPYC).", "Our DFT code, r²SCAN single point with band energies (10 atoms, 100 k-points, bands at 4 k-points): 11 s on 4 vCPUs (AMD EPYC).", "Our DFT code, r²SCAN DFPT permittivity and Born charges with their ground state (10 atoms, 25 k-points): 5.5 min on 4 vCPUs (AMD EPYC).", "Our DFT code, r²SCAN DFPT Γ-point phonons with their ground state (10 atoms, 25 k-points): 6.0 min on 16 vCPUs (AMD EPYC).", "pydefect, finite-size charge corrections, 7 runs: 3 s each on 4 vCPUs (AMD EPYC), summing to 21 s.", "Its runs, timed or not, include those on the perfect crystal, and any on an element, but not those behind its hull of competing phases."]}}